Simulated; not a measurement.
{"formula": "La2CuGa3", "space_group": "P-6m2", "property": "optical response and colour of a metal", "method": {"name": "r²SCAN", "program": "dft", "known_error": "In our tests on 21 metals, its reflectance near 633 nm missed the measured one by 4 percentage points in the median, but by 19 to 28 in copper, TiN and AuAl₂, and in an earlier test by 38 in VN."}, "notes": ["The spectrum is that of independent particles, without local fields or spin–orbit coupling. The free electrons' damping isn't calculated, but taken as 0.1 eV. The transitions between bands are smeared by 0.1 eV, and their lifetimes, which would smooth peaks and dips, are left out.", "A reflectance is a flat surface's at normal incidence, and the colour is that of its mirror reflection in daylight. They and ε are means over polarisations. The film is free-standing and has that mean ε, and the sunlight is AM1.5G. The sphere is far smaller than the wavelength, and a value for a range is a mean over photon energy.", "r²SCAN misplaces the f levels of La, so the transitions from or to them are unreliable.", "The lowest plasmon is taken as the first energy at which ε₁ rises through zero with an ε₂ under 2, or under 5 if that zero is sharp. The strongest peak of energy loss can lie far higher. Over 8 eV ε₁ often grazes zero, so the plasmon can be many eV wide, and another zero could have counted. Its energy hasn't been tested against measurement."], "structure": {"cell": {"a": 4.298, "c": 8.726}, "sites": [["La", "2g", 0, 0, 0.2378], ["Cu", "1c", "1/3", "2/3", 0], ["Ga", "1d", "1/3", "2/3", 0.5], ["Ga", "1e", "2/3", "1/3", 0], ["Ga", "1f", "2/3", "1/3", 0.5]], "relaxed_in": "r²SCAN", "starting_structure": "a guess, made by putting other elements into another crystal's structure, and relaxing or resizing it with learned potentials"}, "values": {"unscreened_plasma_energy_of_free_electrons_eV": 3.22, "least_unscreened_plasma_energy_over_polarisations_eV": 2.54, "polarisation_of_plasmon_and_onset": "across c", "lowest_plasmon_eV": 12.69, "interband_onset_eV": null, "reflectance_percent": {"450 nm": 42, "550 nm": 47, "633 nm": 50, "650 nm": 52}, "permittivity_at_633_nm": {"ε1": -2.0, "ε2": 14}, "interband_ε2": {"0.5 eV": 56, "0.75 eV": 52, "1 eV": 28, "1.25 eV": 16, "1.5 eV": 24, "2 eV": 13, "3 eV": 9.8, "5 eV": 9.0}, "plasmonic_quality_−ε1/ε2_at_633_nm": 0.15, "colour_CIELAB": {"L*": 74, "a*": -1, "b*": 4, "C*": 5}, "sunlight_absorbed_by_an_opaque_piece_percent": 46, "daylight_through_a_10_nm_film_percent": 33, "width_of_hyperbolic_range_eV": 0.0, "absorption_of_a_small_sphere_in_water_um2_per_um3": {"400 to 700 nm": 19, "700 to 1350 nm": 6.6}, "mean_interband_ε2_from_800_to_2500_nm": 34}, "ground_state": {"method": "r²SCAN", "program": "dft", "energy_above_hull_meV_per_atom": 27, "magnetic_order": "none"}, "notes_on_the_results": {"notes": ["The free electrons' plasma energy is 3.22 eV (3.5 across c and 2.5 along c). The plasmon is given for light polarised across c, where the crystal conducts best. That polarisation's ε₁ first rises through zero at 0.60 eV, but with an ε₂ of 62 that is too damped to count as a plasmon. The lowest zero that is sharp, or has little loss, is the plasmon at 12.69 eV.", "Up to 8 eV, the mean ε₂ of the transitions between bands has local peaks of 58 at 0.6 eV and 24 at 1.6 eV. For light polarised across c, the ε₂ of the transitions between bands is already over 1 at 0.3 eV, the lowest energy that is looked at, so no onset is given. A clear window, in which it stays under 1 just above the plasmon, is looked for only where the plasmon lies under 5 eV.", "At 633 nm, depending on the polarisation, it reflects 53% across c and 44% along c, a contrast of 9 points.", "The absorption of a small sphere of it in water has no strong, clear peak between 0.5 and 5 eV, but rises to 53 μm² per μm³ by 5 eV. The sphere's plasmon needs ε₁ near −3.5 and a small ε₂.", "From 1.52 eV to 2.92 eV, ε₁ is negative for one polarisation and positive for another, and that is the widest of several such stretches. But to count as hyperbolic it has to be larger in size than ε₂ in both, and no such range is 0.05 eV wide. Within that stretch it comes nearest at 1.64 eV, where ε is −6.9 + 25i across c and 5.1 + 18i along c.", "The remaining notes are on the crystal's structure and ground state.", "The crystal's relaxation began in space group P3m1 with 6 atoms in the primitive cell, and ended within 0.03 Å of the higher symmetry of space group P-6m2."]}, "run_times": {"this_property": ["r²SCAN single point with independent-particle optics (6 atoms, 500 k-points, 105 bands, k·p interpolation between the k-points): 67 s on 4 vCPUs (AMD EPYC)."]}}